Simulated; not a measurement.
{"formula": "Ba3Au4Sn2", "space_group": "C2/m", "property": "Mössbauer parameters", "of": {"nucleus": "197Au"}, "method": {"name": "r²SCAN", "program": "dft", "known_error": "Those of linear gold(I) were 11 to 38% too small, and those of square-planar gold(III) up to 1.9 mm/s off, most of all where the measured one is near zero. These runs use the DFT code's usual PAW data, as the ground state did."}, "notes": ["The hyperfine field rests on the calculated magnetic order, leaves out its orbital and dipolar parts, which can be as large, and isn't given as a value. It has hardly been tested at this nucleus, and may be several times off.", "Spin–orbit coupling is left out, which can move the gradients at and beside Au and Sn. In our tests it moved some heavy elements' by next to nothing, and Bi's in Bi₂Se₃ by over half.", "The gradients are those of the magnetic state, whose order, uneven filling of the orbitals or slight distortion can give a site a gradient or an asymmetry that the structure's symmetry forbids.", "The line was fitted to shifts from −1.47 to +2.45 mm/s, so one outside that range may be further off."], "caution": "The crystal's structure or ground state is in some doubt; see the notes after the results.", "structure": {"cell": {"a": 12.547, "b": 4.769, "c": 9.484, "beta": 101.62}, "sites": [["Ba", "2a", 0, 0, 0], ["Ba", "4i", 0.3323, 0, 0.3265], ["Au", "4i", 0.0545, 0, 0.3878], ["Au", "4i", 0.28, 0, 0.9399], ["Sn", "4i", 0.3914, 0, 0.7165]], "relaxed_in": "r²SCAN", "starting_structure": "a calculated one from the Alexandria database"}, "values": {"sites": {"Au1": {"isomer_shift_mm_per_s": null, "quadrupole_splitting_mm_per_s": 3.51, "Vzz_1e21_V_per_m2": 32.1, "asymmetry": 0.44, "Vzz_axis": "at 89° to its shortest bond (to Sn)", "contact_hyperfine_field_T": null}, "Au2": {"isomer_shift_mm_per_s": null, "quadrupole_splitting_mm_per_s": 3.46, "Vzz_1e21_V_per_m2": 32.2, "asymmetry": 0.29, "Vzz_axis": "at 90° to its shortest bond (to Sn)", "contact_hyperfine_field_T": null}}}, "ground_state": {"method": "r²SCAN", "program": "dft", "energy_above_hull_meV_per_atom": 59, "magnetic_order": "ferromagnetic", "kind_of_order_is_decided_in_this_method": false}, "notes_on_the_results": {"notes": ["The parameters are for atoms at rest. Velocities are for the γ ray of 77.3 keV. The splitting has the sign of eQVzz, for the ground level's tabulated quadrupole moment Q of +547 mb (Stone, IAEA, INDC(NDS)-0833, 2021). A site's number counts its element's sites in the structure's order.", "At Au1 the isomer shift comes out as +4.31 mm/s.", "At Au1 the calculation gives a contact hyperfine field of −2.8 T, counted as positive along the crystal's net spin moment.", "At Au2 the isomer shift comes out as +4.73 mm/s.", "At Au2 the calculation gives a contact hyperfine field of −0.6 T, counted as positive along the crystal's net spin moment.", "By Löwdin's projections in the DFT code, Au1's d orbitals hold 9.68 electrons, and dxy + dx²−y² − (dxz + dyz)/2 − dz² is −0.06, with z along the axis of Vzz; Au2's d orbitals hold 9.72 electrons, and dxy + dx²−y² − (dxz + dyz)/2 − dz² is −0.03, with z along the axis of Vzz. These counts move charge from anions to cations, so they compare only between sites with like neighbours, and to about 0.03 electron. A positive imbalance makes Vzz more positive, but uneven p orbitals, which aren't counted, often outweigh it.", "The isomer shift is against a source in Pt, from the density at the nucleus by a straight line that is fitted to the measured shifts of 12 sites. It misses those by nearly a fifth of their range, so the shift isn't given as a value.", "The remaining notes are on the crystal's structure and ground state.", "DFT often gives a metal weak moments that the real one lacks, so this one's may not be real."]}, "run_times": {"this_property": ["r²SCAN single point with electric field gradients (9 atoms, 1,600 k-points, spin-polarised): 5.1 min on 16 vCPUs (Intel Xeon).", "r²SCAN single point with electric field gradients on a coarser k-mesh as a check (9 atoms, 750 k-points, spin-polarised): 83 s on 16 vCPUs (Intel Xeon).", "r²SCAN single point (9 atoms, 384 k-points, spin-polarised): 83 s on 16 vCPUs (AMD EPYC).", "Together these used 2.1 vCPU-hours."]}}